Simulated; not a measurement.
{"formula": "SrZnO2", "space_group": "P3_121", "property": "piezoelectric response", "method": {"name": "r²SCAN, from the Berry phases and stresses of strained cells, the Born charges and the vibrations at Γ, at 0 K", "program": "dft", "known_error": "In our tests of r²SCAN on three crystals like wurtzite, d₃₃ was 2 to 20% from the measured one, and a soft crystal's coefficients, or those whose electrons' and atoms' parts largely cancel, can be much further off."}, "notes": ["The coefficients are the independent ones of one domain, in Voigt's notation, with x along a and y in the plane of a and b. e is for a held strain, and d for a free crystal. Both change sign in the inverted crystal.", "The remaining notes are on the crystal's structure and ground state.", "The gap in r²SCAN is typically 20 to 30% too narrow, by our tests."], "values": {"largest_longitudinal_e_C_per_m2": 1.14, "largest_longitudinal_d_pC_per_N": 19.5, "largest_shear_d_pC_per_N": 39.0, "size_of_hydrostatic_d_pC_per_N": 0.0, "largest_longitudinal_g_mV_m_per_N": 109, "largest_thickness_coupling_k2_percent": 6.0, "largest_shear_thickness_coupling_k2_percent": 25.0, "largest_clamped_film_e31f_C_per_m2": 1.87, "largest_harvesting_figure_GPa": 24.4, "e_C_per_m2": {"e11": 1.14, "e14": 0.19}, "d_pC_per_N": {"d11": 19.5, "d14": 2.6}, "elastic_constants_GPa": {"C11": 153, "C12": 94.4, "C13": 74.8, "C33": 137, "C44": 35.1, "C14": 2.6}}, "structure": {"cell": {"a": 5.681, "c": 6.517}, "sites": [["Sr", "3a", 0.3485, 0, "1/3"], ["Zn", "3b", 0.4061, 0, "5/6"], ["O", "6c", 0.0986, 0.6866, 0.9464]], "relaxed_in": "r²SCAN", "starting_structure": "a calculated one from the Alexandria database"}, "ground_state": {"method": "r²SCAN", "program": "dft", "energy_above_hull_meV_per_atom": 27, "magnetic_order": "none"}, "notes_on_the_results": {"notes": ["The longitudinal e is largest in size along a, at +1.14 C/m². Of that, −0.31 comes from the electrons with the atoms held, and +1.45 from the atoms' shifts.", "A plate's most nearly longitudinal thickness vibration has a coupling k² of up to 6.0%, with the plate's normal along a. Along it, the static permittivity with the cell held is 15.2, and the stiffness against stretching is 153 GPa. A shear thickness vibration's k² is up to 25.0%, with the normal along (x, y, z) = (0.00, 1.00, 0.04). Its motion is along (x, y, z) = (1.00, 0.00, 0.00), with an e of 1.15 C/m² in size and a stiffness at zero field of 29.3 GPa. The static permittivity along that normal is 15.2.", "In a film that its substrate holds in the plane, the transverse coefficient e₃₁,f, which is the charge on its faces for a stretch in the plane, is up to 1.87 C/m² in size, with the film's normal along a. With that normal, e₃₁,f is −1.87 C/m² for a stretch along (x, y, z) = (0.00, 0.99, −0.13), against −0.54 for one across that. Of the −1.87, +0.50 comes from the electrons with the atoms held, and −2.37 from the atoms' shifts. The harvesting figure e₃₁,f²/ε is up to 24.4 GPa, with the normal along a, where the film's relative permittivity is 16.1.", "In size, the largest longitudinal d is 19.5 pC/N, along a. The largest voltage coefficient g of a plate with electrodes on its faces, which is d over the free crystal's permittivity, both along its normal, is 109 mV m/N, along a. The largest shear coefficient of any cut is 39.0 pC/N in size, with the field along (x, y, z) = (0.00, 1.00, 0.03), and the shear in a plane that contains the field. The crystal isn't polar, so an equal pressure on all sides gives no polarisation.", "The remaining notes are on the crystal's structure and ground state.", "The crystal lies 27 meV per atom above another structure of this formula, a measured one (COD 1540012) in space group Pnma."]}, "run_times": {"this_property": ["r²SCAN DFPT Γ-point phonons, permittivity and Born charges with their ground state (12 atoms, 100 k-points, further k-points of its own for the field's response): 26 s on 16 vCPUs (AMD EPYC).", "r²SCAN single point with Berry-phase polarisation, 5 runs (12 atoms, 100 k-points): 10 to 15 s each on 4 vCPUs (AMD EPYC), summing to 65 s.", "Together these used 11 vCPU-minutes."]}}